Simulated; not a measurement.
{"formula": "CuZn2GaSe4", "space_group": "I-42m", "property": "surface energy and band edges", "of": {"face": "(0 0 1)", "termination": "half a plane of Zn, with 2 Se at 1.43 Å beneath it as cut"}, "method": {"name": "r²SCAN on a slab, with HSE06 for the band edges that are marked so", "program": "dft", "known_error": "In our tests on ten faces, ionisation energies were on average 0.4 eV off in HSE06 and 0.8 in r²SCAN, and up to 1.1 and 1.7 too low (MgO), and seven faces' affinities 0.3 and 0.4 eV off on average, and up to 0.9 and 1.2; the surface energy is untested."}, "notes": ["The cut leaves half of one plane on each side, and a face that ends in a whole plane can have very different values.", "The cut breaks 12.6 Zn–Se (2.45 Å) bonds per nm², for the two new faces together.", "The slab is bare and stoichiometric. A learned potential (PET-OMat) chose its cut and starting positions, from which r²SCAN relaxed it, with its middle held. A reconstruction may have been missed.", "The remaining notes are on the crystal's structure and ground state.", "r²SCAN puts Cu's and Ag's filled d levels too high, so such a compound's gap is typically 0.6 to 1.1 eV too narrow, and can close."], "caution": "Some of these results are doubtful; see the notes after them.", "values": {"surface_energy_J_per_m2": 0.57, "ionisation_energy_eV": 4.97, "electron_affinity_eV": 3.93, "ionisation_energy_hse06_eV": 5.5, "electron_affinity_hse06_eV": 3.69, "gap_at_face_eV": 1.04, "tensile_surface_stress_averaged_over_directions_N_per_m": -0.1, "outer_atoms_move_out_from_slab_middle_A": {"Zn": -1.26}}, "structure": {"cell": {"a": 5.641, "c": 11.197}, "sites": [["Cu", "2a", 0, 0, 0], ["Zn", "4d", 0, 0.5, 0.25], ["Ga", "2b", 0, 0, 0.5], ["Se", "8i", 0.2492, 0.2492, 0.1226]], "relaxed_in": "r²SCAN", "starting_structure": "a calculated one from the Materials Project", "slab": {"atoms": 32, "thickness_A": 22.4, "surface_cell": {"a": 5.64, "b": 5.64, "gamma": 90.0}}}, "ground_state": {"method": "r²SCAN", "program": "dft", "energy_above_hull_meV_per_atom": 4, "magnetic_order": "none"}, "notes_on_the_results": {"notes": ["Relaxing moves Zn atoms by up to 1.3 Å, so the values are of a face that has rearranged, and may no longer end as it was cut."]}, "run_times": {"this_property": ["The learned potential PET-OMat, first guess at the structure, which DFT may not use (8 atoms): 10 s on 4 vCPUs (AMD EPYC).", "The learned potential PET-OMat, screening and relaxations of candidate slabs, 3 runs (at most 128 atoms): from 37 s (1 face) to 2.5 min (13 faces) on 16 vCPUs, summing to 4.6 min.", "r²SCAN single point, 4 runs (cell with vacuum): from 21 s (40 atoms, 9 k-points) to 56 s (64 atoms, 8 k-points) on 16 vCPUs (AMD EPYC), summing to 2.5 min.", "r²SCAN single point, 9 runs: from 11 s (8 atoms, 63 k-points) to 64 s (32 atoms, 16 k-points, cell with vacuum) on 4 vCPUs (AMD EPYC), summing to 4.9 min.", "r²SCAN relaxation in a fixed cell, 6 runs (cell with vacuum): from 16 s (32 atoms, 9 k-points, 2 steps) to 85 s (64 atoms, 6 k-points, 4 steps) on 16 vCPUs (AMD EPYC), summing to 3.8 min.", "r²SCAN single point with band energies, 3 runs (cell with vacuum): from 38 s (32 atoms, 16 k-points, bands at 28 k-points) to 2.8 min (64 atoms, 8 k-points, bands at 18 k-points) on 16 vCPUs (AMD EPYC), summing to 4.2 min.", "r²SCAN single point with band energies (8 atoms, 75 k-points, bands at 1 k-point): 9 s on 4 vCPUs (AMD EPYC).", "HSE06 single point (8 atoms, 75 k-points): 19 s on 16 vCPUs (AMD EPYC).", "HSE06 single point, 3 runs (cell with vacuum): from 3.4 min (24 atoms, 4 k-points) to 93 min (48 atoms, 3 k-points) on 16 vCPUs (AMD EPYC), summing to 1.7 h.", "Together these used 31 vCPU-hours.", "These runs were for 3 cuts of its faces together."]}}